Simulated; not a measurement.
{"series": "Light impurities in Mo₃Al, between the sites", "what_changes": "the guest", "about": "These values are gathered from the members' own records, and the series may have further members that aren't given here. A pair of members is compared in the methods that have both. The methods disagree on it if two put it in opposite orders, each by more than any stated margin, and it's otherwise too close to tell if one is within that margin. Signs are counted likewise. A percentage is null where the mean size is within the margin. Agreement between methods doesn't show that they're right.", "quantities": [{"quantity": "the static solution energy from the guest's element, in eV", "methods_and_checks": ["Calculated in VASP, in an ideal crystal, at r²SCAN's structures, which began from learned potentials' searches. The other methods are single points. We found no sound measurement for this sort of guest and host, so these values are unchecked."], "members": [{"member": "H", "note": "The guest's element is taken as H₂ gas.", "r²SCAN": 0.48, "r²SCAN+rVV10": 0.45, "PBEsol": 0.3, "RPBE": 0.59}, {"member": "He", "note": "The guest's element is taken as He gas.", "r²SCAN": 5.09, "r²SCAN+rVV10": 5.08, "PBEsol": 4.84, "RPBE": 5.14}, {"member": "B", "note": "The guest's element is taken as α-rhombohedral B.", "r²SCAN": 2.49, "r²SCAN+rVV10": 2.53, "PBEsol": 2.48, "RPBE": 2.3}, {"member": "C", "note": "The guest's element is taken as diamond, which is not its standard state.", "r²SCAN": 2.57, "r²SCAN+rVV10": 2.61, "PBEsol": 2.55, "RPBE": 2.38}, {"member": "N", "note": "The guest's element is taken as N₂ gas.", "r²SCAN": 1.76, "r²SCAN+rVV10": 1.68, "PBEsol": 1.46, "RPBE": 1.96}, {"member": "O", "note": "The guest's element is taken as O₂ gas.", "r²SCAN": -0.06, "r²SCAN+rVV10": -0.13, "PBEsol": -0.06, "RPBE": 0.37}, {"member": "F", "note": "The guest's element is taken as F₂ gas.", "r²SCAN": 1.06, "r²SCAN+rVV10": 1.02, "PBEsol": 1.33, "RPBE": 1.6}, {"member": "P", "note": "The guest's element is taken as P₂ gas, which is not its standard state.", "r²SCAN": 3.36, "r²SCAN+rVV10": 3.25, "PBEsol": 3.05, "RPBE": 3.37}, {"member": "Cl", "note": "The guest's element is taken as Cl₂ gas.", "r²SCAN": 6.41, "r²SCAN+rVV10": 6.29, "PBEsol": 6.0, "RPBE": 6.43}, {"member": "Ar", "note": "The guest's element is taken as Ar gas.", "r²SCAN": 12.69, "r²SCAN+rVV10": 12.59, "PBEsol": 12.0, "RPBE": 12.57}, {"member": "Br", "note": "The guest's element is taken as Br₂ gas, which is not its standard state. Its own record lists a doubt.", "r²SCAN": 8.76, "r²SCAN+rVV10": 8.65, "PBEsol": 8.25, "RPBE": 8.59}], "agreement": {"margin": 0.03, "all methods": {"on_each_member's_sign": {"agree": 10, "disagree": 1}, "on_each_pair's_order": {"agree": 55, "disagree": 0}}, "r²SCAN+rVV10 against r²SCAN": {"on_each_member's_sign": {"agree": 11, "disagree": 0}, "on_each_pair's_order": {"agree": 55, "disagree": 0}, "mean_difference": -0.0536, "mean_absolute_difference_as_percent_of_the_mean_size": 1.7, "mean_absolute_difference_in_changes_between_members_as_percent_of_their_mean_size": 1.6}, "PBEsol against r²SCAN": {"on_each_member's_sign": {"agree": 11, "disagree": 0}, "on_each_pair's_order": {"agree": 55, "disagree": 0}, "mean_difference": -0.219, "mean_absolute_difference_as_percent_of_the_mean_size": 6.6, "mean_absolute_difference_in_changes_between_members_as_percent_of_their_mean_size": 7.3}, "RPBE against r²SCAN": {"on_each_member's_sign": {"agree": 10, "disagree": 1}, "on_each_pair's_order": {"agree": 55, "disagree": 0}, "mean_difference": 0.0627, "mean_absolute_difference_as_percent_of_the_mean_size": 4.5, "mean_absolute_difference_in_changes_between_members_as_percent_of_their_mean_size": 6.4}}}, {"quantity": "the static migration barrier in the easiest direction, in eV", "methods_and_checks": [{"for": ["H"], "about": "Calculated in VASP, in an ideal crystal, at r²SCAN's structures, which began from learned potentials' searches. The other methods are single points. A check against measurements of hydrogen in compounds had too few cases for a verdict."}, {"for": ["He", "F", "P", "Cl", "Ar", "Br"], "about": "Calculated in VASP, in an ideal crystal, at r²SCAN's structures, which began from learned potentials' searches. The other methods are single points. We found no sound measurement for this sort of guest and host, so these values are unchecked."}, {"for": ["B", "C", "N", "O"], "about": "Calculated in VASP, in an ideal crystal, at r²SCAN's structures, which began from learned potentials' searches. The other methods are single points. A check against measurements of B, C, N or O in compounds had too few cases for a verdict."}], "members": [{"member": "H", "r²SCAN": 0.33, "r²SCAN+rVV10": 0.33, "PBEsol": 0.35, "RPBE": 0.32}, {"member": "He", "note": "With vacancies in equilibrium, r²SCAN has at most about 10^-2 of the guests as interstitials at 400 °C.", "r²SCAN": 0.22, "r²SCAN+rVV10": 0.22, "PBEsol": 0.24, "RPBE": 0.21}, {"member": "B", "note": "With vacancies in equilibrium, r²SCAN has at most about 10^-5 of the guests as interstitials at 400 °C.", "r²SCAN": 0.61, "r²SCAN+rVV10": 0.6, "PBEsol": 0.58, "RPBE": 0.57}, {"member": "C", "r²SCAN": 0.63, "r²SCAN+rVV10": 0.64, "PBEsol": 0.61, "RPBE": 0.6}, {"member": "N", "note": "Its own record lists a doubt.", "r²SCAN": 0.35, "r²SCAN+rVV10": 0.33, "PBEsol": 0.36, "RPBE": 0.38}, {"member": "O", "r²SCAN": 0.48, "r²SCAN+rVV10": 0.47, "PBEsol": 0.36, "RPBE": 0.4}, {"member": "F", "r²SCAN": 0.42, "r²SCAN+rVV10": 0.41, "PBEsol": 0.25, "RPBE": 0.27}, {"member": "P", "note": "With vacancies in equilibrium, r²SCAN has at most about 10^-31 of the guests as interstitials at 400 °C.", "r²SCAN": 0.24, "r²SCAN+rVV10": 0.24, "PBEsol": 0.2, "RPBE": 0.22}, {"member": "Cl", "note": "With vacancies in equilibrium, r²SCAN has at most about 10^-20 of the guests as interstitials at 400 °C.", "r²SCAN": 0.3, "r²SCAN+rVV10": 0.31, "PBEsol": 0.35, "RPBE": 0.3}, {"member": "Ar", "note": "With vacancies in equilibrium, r²SCAN has at most about 10^-25 of the guests as interstitials at 400 °C.", "r²SCAN": 0.37, "r²SCAN+rVV10": 0.38, "PBEsol": 0.43, "RPBE": 0.42}, {"member": "Br", "note": "With vacancies in equilibrium, r²SCAN has at most about 10^-33 of the guests as interstitials at 400 °C. Its own record lists a doubt.", "r²SCAN": 1.09, "r²SCAN+rVV10": 1.12, "PBEsol": 1.0, "RPBE": 0.96}], "agreement": {"margin": 0.03, "all methods": {"on_each_member's_sign": {"agree": 11, "disagree": 0}, "on_each_pair's_order": {"agree": 40, "disagree": 5, "too_close_to_tell": 10}}, "r²SCAN+rVV10 against r²SCAN": {"on_each_member's_sign": {"agree": 11, "disagree": 0}, "on_each_pair's_order": {"agree": 48, "disagree": 0, "too_close_to_tell": 7}, "mean_difference": 0.000909, "mean_absolute_difference_as_percent_of_the_mean_size": 2.2, "mean_absolute_difference_in_changes_between_members_as_percent_of_their_mean_size": 6.0}, "PBEsol against r²SCAN": {"on_each_member's_sign": {"agree": 11, "disagree": 0}, "on_each_pair's_order": {"agree": 40, "disagree": 5, "too_close_to_tell": 10}, "mean_difference": -0.0282, "mean_absolute_difference_as_percent_of_the_mean_size": 12.5, "mean_absolute_difference_in_changes_between_members_as_percent_of_their_mean_size": 32.2}, "RPBE against r²SCAN": {"on_each_member's_sign": {"agree": 11, "disagree": 0}, "on_each_pair's_order": {"agree": 44, "disagree": 3, "too_close_to_tell": 8}, "mean_difference": -0.0355, "mean_absolute_difference_as_percent_of_the_mean_size": 10.9, "mean_absolute_difference_in_changes_between_members_as_percent_of_their_mean_size": 27.2}}}, {"quantity": "log₁₀ of a lone interstitial's diffusivity in m²/s, in the fastest direction at 400 °C, by transition-state theory with the guest's own vibrations", "methods_and_checks": [{"for": ["H"], "about": "Calculated in VASP, in an ideal crystal, at r²SCAN's structures, which began from learned potentials' searches. The other methods are single points. A check against measurements of hydrogen in compounds had too few cases for a verdict."}, {"for": ["He", "F", "P", "Cl", "Ar", "Br"], "about": "Calculated in VASP, in an ideal crystal, at r²SCAN's structures, which began from learned potentials' searches. The other methods are single points. We found no sound measurement for this sort of guest and host, so these values are unchecked."}, {"for": ["B", "C", "N", "O"], "about": "Calculated in VASP, in an ideal crystal, at r²SCAN's structures, which began from learned potentials' searches. The other methods are single points. A check against measurements of B, C, N or O in compounds had too few cases for a verdict."}], "members": [{"member": "H", "r²SCAN": -9.3, "r²SCAN+rVV10": -9.3, "PBEsol": -9.4, "RPBE": -9.2}, {"member": "He", "note": "With vacancies in equilibrium, r²SCAN has at most about 10^-2 of the guests as interstitials at 400 °C.", "r²SCAN": -8.2, "r²SCAN+rVV10": -8.3, "PBEsol": -8.4, "RPBE": -8.2}, {"member": "B", "note": "With vacancies in equilibrium, r²SCAN has at most about 10^-5 of the guests as interstitials at 400 °C.", "r²SCAN": -11.0, "r²SCAN+rVV10": -11.0, "PBEsol": -10.8, "RPBE": -10.7}, {"member": "C", "r²SCAN": -11.6, "r²SCAN+rVV10": -11.6, "PBEsol": -11.4, "RPBE": -11.3}, {"member": "N", "note": "Its own record lists a doubt.", "r²SCAN": -9.1, "r²SCAN+rVV10": -9.0, "PBEsol": -9.4, "RPBE": -9.5}, {"member": "O", "r²SCAN": -10.0, "r²SCAN+rVV10": -10.0, "PBEsol": -9.0, "RPBE": -9.3}, {"member": "F", "r²SCAN": -9.8, "r²SCAN+rVV10": -9.8, "PBEsol": -8.6, "RPBE": -8.8}, {"member": "P", "note": "With vacancies in equilibrium, r²SCAN has at most about 10^-31 of the guests as interstitials at 400 °C.", "r²SCAN": -8.5, "r²SCAN+rVV10": -8.5, "PBEsol": -8.2, "RPBE": -8.3}, {"member": "Cl", "note": "With vacancies in equilibrium, r²SCAN has at most about 10^-20 of the guests as interstitials at 400 °C.", "r²SCAN": -8.7, "r²SCAN+rVV10": -8.7, "PBEsol": -9.0, "RPBE": -8.7}, {"member": "Ar", "note": "With vacancies in equilibrium, r²SCAN has at most about 10^-25 of the guests as interstitials at 400 °C.", "r²SCAN": -9.6, "r²SCAN+rVV10": -9.7, "PBEsol": -10.1, "RPBE": -10.0}, {"member": "Br", "note": "With vacancies in equilibrium, r²SCAN has at most about 10^-33 of the guests as interstitials at 400 °C. Its own record lists a doubt.", "r²SCAN": -15.0, "r²SCAN+rVV10": -15.3, "PBEsol": -14.4, "RPBE": -14.1}], "agreement": {"margin": 0.3, "all methods": {"on_each_member's_sign": {"agree": 11, "disagree": 0}, "on_each_pair's_order": {"agree": 40, "disagree": 6, "too_close_to_tell": 9}}, "r²SCAN+rVV10 against r²SCAN": {"on_each_member's_sign": {"agree": 11, "disagree": 0}, "on_each_pair's_order": {"agree": 47, "disagree": 0, "too_close_to_tell": 8}, "mean_difference": -0.0364, "mean_absolute_difference_as_percent_of_the_mean_size": 0.5, "mean_absolute_difference_in_changes_between_members_as_percent_of_their_mean_size": 4.9}, "PBEsol against r²SCAN": {"on_each_member's_sign": {"agree": 11, "disagree": 0}, "on_each_pair's_order": {"agree": 41, "disagree": 6, "too_close_to_tell": 8}, "mean_difference": 0.191, "mean_absolute_difference_as_percent_of_the_mean_size": 4.4, "mean_absolute_difference_in_changes_between_members_as_percent_of_their_mean_size": 31.8}, "RPBE against r²SCAN": {"on_each_member's_sign": {"agree": 11, "disagree": 0}, "on_each_pair's_order": {"agree": 43, "disagree": 3, "too_close_to_tell": 9}, "mean_difference": 0.245, "mean_absolute_difference_as_percent_of_the_mean_size": 3.9, "mean_absolute_difference_in_changes_between_members_as_percent_of_their_mean_size": 27.2}}}]}